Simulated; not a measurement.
{"series": "The I1 stacking fault on (0 0 0 1) in hcp Ru, by biaxial strain", "what_changes": "the biaxial strain", "about": "These values are gathered from the members' own records, and the series may have further members that aren't given here. A pair of members is compared in the methods that have both. The methods disagree on it if two put it in opposite orders, each by more than any stated margin, and it's otherwise too close to tell if one is within that margin. Signs are counted likewise. A percentage is null where the mean size is within the margin. Agreement between methods doesn't show that they're right.", "quantities": [{"quantity": "the fault's energy, in mJ/m²", "methods_and_checks": [{"for": ["−2% of biaxial strain", "+2% of biaxial strain"], "about": "r²SCAN relaxed a member in the DFT code, with plane waves and PAW, and any other functional is a single point on that structure, scaled to its own volume but for HSE06 and TASK. The strain lies in the fault's plane, and the crystal is free along the normal. Against measured intrinsic faults in eight fcc metals, three of them from compilations, the median error was 7% (11 mJ/m²) in r²SCAN, 9% in PBEsol and 21% in RPBE. Other stackings weren't checked, nor any hcp metal but Co. The effect of strain or of carriers hasn't been checked against measurements."}, {"for": ["none"], "about": "r²SCAN relaxed a member in the DFT code, with plane waves and PAW, and any other functional is a single point on that structure, scaled to its own volume but for HSE06 and TASK. Against measured intrinsic faults in eight fcc metals, three of them from compilations, the median error was 7% (11 mJ/m²) in r²SCAN, 9% in PBEsol and 21% in RPBE. Other stackings weren't checked, nor any hcp metal but Co."}], "members": [{"member": "−2% of biaxial strain", "r2SCAN": 328.0, "PBEsol": 323.0, "RPBE": 289.0, "LDA": 334.0}, {"member": "none", "r2SCAN": 353.0, "PBEsol": 348.0, "RPBE": 311.0, "LDA": 359.0}, {"member": "+2% of biaxial strain", "r2SCAN": 383.0, "PBEsol": 378.0, "RPBE": 338.0, "LDA": 391.0}], "agreement": {"margin": 2.0, "all methods": {"on_each_member's_sign": {"agree": 3, "disagree": 0}, "on_each_pair's_order": {"agree": 3, "disagree": 0}}, "PBEsol against r2SCAN": {"on_each_member's_sign": {"agree": 3, "disagree": 0}, "on_each_pair's_order": {"agree": 3, "disagree": 0}, "mean_difference": -5.0, "mean_absolute_difference_as_percent_of_the_mean_size": 1.4, "mean_absolute_difference_in_changes_between_members_as_percent_of_their_mean_size": 0.0}, "RPBE against r2SCAN": {"on_each_member's_sign": {"agree": 3, "disagree": 0}, "on_each_pair's_order": {"agree": 3, "disagree": 0}, "mean_difference": -42.0, "mean_absolute_difference_as_percent_of_the_mean_size": 11.8, "mean_absolute_difference_in_changes_between_members_as_percent_of_their_mean_size": 10.9}, "LDA against r2SCAN": {"on_each_member's_sign": {"agree": 3, "disagree": 0}, "on_each_pair's_order": {"agree": 3, "disagree": 0}, "mean_difference": 6.67, "mean_absolute_difference_as_percent_of_the_mean_size": 1.9, "mean_absolute_difference_in_changes_between_members_as_percent_of_their_mean_size": 3.6}}}]}